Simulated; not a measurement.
{"formula": "PtZn2Al6", "space_group": "Immm", "property": "orbital make-up of the electronic states", "method": {"name": "r²SCAN, with Löwdin's projections of the states", "program": "our DFT code", "known_error": "In our tests on 61 crystals, our DFT code and VASP agreed within 0.05 eV on a centre and 1 point on a share nine times in ten, but another choice of orbitals often changes a share by 10 to 60% of itself, and typically moves a centre by 0.1 eV, or by 0.3 for an early metal's d and 0.7 for a metal's p."}, "notes": ["Our DFT code projects the states on free atoms' orbitals, made orthogonal by Löwdin's method, and our own script averages over energy, so counts and shares are approximate.", "A shell's centre is the mean energy of the middle 80% of its filled states, over all its element's atoms, and its marks are the means around their 10% and 90% points. Its count includes its share of the bonds, so a formally empty shell has one too.", "In our tests against measurement (in arXiv:1505.05245 and arXiv:2007.11150), r²SCAN put the d states of Zn and Cd 1.6 to 3.2 eV too high.", "Energies are from the Fermi level, and states are counted down to −12 eV, or −17 for Zn 3d and Al 3p. A shell may have gaps between its marks, so its centre is a mean and needn't be a level. Weight in a distant band can pull a mark far out, and the centre too.", "Densities of states are of both spins, and are converged to about 5%, except beside narrow peaks and in dips. Those at the Fermi level are averaged over about 0.1 eV, so beside a steep edge they take in its tail.", "The rest of the states lies in shells that aren't named, such as most elements' outer s, or in no orbital, as between the atoms. Most metals' empty p shells aren't projected on, so their neighbours' counts and shares take in part of that weight.", "These states are calculated without spin–orbit coupling, which would split Pt 5d."], "structure": {"cell": {"a": 4.166, "b": 5.91, "c": 12.523}, "sites": [["Pt", "2a", 0, 0, 0], ["Zn", "4i", 0, 0, 0.3324], ["Al", "4h", 0, 0.2524, 0.5], ["Al", "8l", 0, 0.2485, 0.1646]], "relaxed_in": "r²SCAN", "starting_structure": "a guess, made by putting other elements into another crystal's structure, and relaxing or resizing it with learned potentials"}, "values": {"filled_shells": {"Pt 5d": {"electrons_per_atom": 9.0, "centre_eV": -4.75, "lower_mark_eV": -6.0, "upper_mark_eV": -2.9}, "Zn 3d": {"electrons_per_atom": 9.9, "centre_eV": -8.16, "lower_mark_eV": -8.4, "upper_mark_eV": -7.9}, "Al 3p": {"electrons_per_atom": 2.3, "centre_eV": -3.75, "lower_mark_eV": -8.2, "upper_mark_eV": -0.7}}, "states_at_the_fermi_level_per_eV_per_atom": 0.26, "mean_states_per_eV_per_atom_in_ranges_from_the_fermi_level": {"−1.5 to 0 eV": 0.32, "−0.3 to 0 eV": 0.28, "0 to 0.3 eV": 0.22, "0 to 1.5 eV": 0.22}, "shares_at_the_fermi_level_percent": {"Al 3p": 72, "Pt 5d": 3, "Zn 3d": 1, "the rest": 24}, "states_at_the_fermi_level_per_eV_per_atom_of_its_element": {"Pt 5d": 0.075, "Zn 3d": 0.01, "Al 3p": 0.27}}, "ground_state": {"method": "r²SCAN", "program": "our DFT code", "energy_above_hull_meV_per_atom": 0, "magnetic_order": "none"}, "notes_on_the_results": {"notes": ["Within 1.5 eV of the Fermi level the density of states, per eV and atom and averaged over about 0.1 eV, is highest (0.37) at the lower end of that range. Within 1.5 eV of the Fermi level it is lowest (0.17) at +0.50 eV."]}, "run_times": {"this_property": ["Our DFT code, r²SCAN single point with density of states (9 atoms, 9×9×9 k-mesh, 17×17×17 k-mesh for the density of states): 40 s on 16 vCPUs (AMD EPYC)."]}}